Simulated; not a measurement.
{"material": "amorphous Zr₆₀La₄₀ oxynitride with 30% N", "nominal_atomic_percent": {"La": 15.59, "N": 18.31, "O": 42.71, "Zr": 23.39}, "how_its_cells_were_made": "The learned potential PET-MAD-S 1.6 cooled 6 melts of about 100 atoms (starting temperature 3900 to 4300 K) at 85 to 95 K/ps, with its pressure corrected to DFT's, to 45% of their starting temperature, and then to 300 K in a few ps. VASP, in r²SCAN+rVV10 without spin, then relaxed each glass's atoms and volume at 0 K. Springs kept the hot anions from pairing. So fast a quench leaves more disorder than a real glass has, and the composition may really crystallise or unmix.", "cell": "Number 4 of 6. One cell's values scatter about the glass's.", "atoms_in_the_cell": {"La": 16, "N": 18, "O": 43, "Zr": 23}, "structure": {"method": "A learned potential's quench, last relaxed in r²SCAN+rVV10 by our DFT code.", "cubic_cell_side_angstrom": 11.521, "positions_angstrom": {"La": [[9.14, 3.39, 0.82], [4.12, 9.51, 5.47], [9.16, 8.62, 4.06], [8.23, 11.42, 6.78], [0.21, 8.4, 11.39], [8.81, 10.58, 0.33], [0.59, 10.91, 5.63], [2.72, 3.67, 5.98], [1.04, 7.29, 5.05], [7.49, 4.28, 7.75], [5.58, 10.04, 9.36], [1.74, 4.13, 11.08], [6.29, 5.92, 4.2], [2.48, 1.5, 3.21], [4.22, 6.5, 8.08], [5.33, 3.47, 1.2]], "N": [[7.21, 2.48, 2.37], [9.9, 4.1, 7.26], [3.25, 2.21, 10.53], [7.84, 8.79, 8.48], [8.82, 3.03, 10.03], [1.16, 11.3, 7.99], [7.49, 7.39, 2.71], [8.28, 6.84, 5.77], [2.06, 11.5, 1.23], [2.48, 10.86, 4.09], [6.74, 1.93, 7.91], [4.59, 1.35, 1.79], [0.29, 1.59, 10.09], [9.91, 3.62, 3.98], [4.38, 9.73, 0.5], [7.38, 8.61, 0.13], [0.56, 2.98, 1.55], [0.3, 4.58, 5.54]], "O": [[1.1, 1.82, 5.16], [7.78, 5.75, 11.4], [11.07, 10.67, 11.09], [5.29, 7.3, 5.82], [7.57, 4.16, 5.28], [4.13, 2.12, 4.89], [2.33, 8.02, 9.98], [1.91, 9.08, 6.51], [9.96, 8.65, 1.44], [9.64, 7.49, 10.13], [0.08, 9.12, 9.11], [2.99, 5.8, 0.6], [6.67, 6.33, 8.28], [6.08, 3.27, 10.44], [9.48, 1.2, 5.14], [3.26, 11.05, 9.59], [11.27, 9.14, 4.53], [5.44, 11.08, 6.9], [1.65, 5.48, 3.37], [0.03, 4.72, 9.59], [5.99, 0.39, 10.75], [3.67, 1.93, 7.68], [7.36, 10.68, 2.2], [4.92, 4.21, 7.27], [5.01, 10.13, 3.21], [10.51, 6.46, 3.95], [10.37, 1.37, 7.63], [10.87, 6.9, 7.06], [9.82, 1.13, 1.04], [8.71, 0.03, 9.51], [2.19, 5.92, 6.99], [2.09, 8.19, 1.36], [6.72, 1.06, 4.86], [7.52, 9.56, 5.54], [5.26, 7.63, 10.09], [3.53, 4.85, 9.61], [1.17, 3.07, 7.78], [4.11, 8.93, 7.92], [10.24, 5.44, 1.44], [4.86, 7.34, 1.71], [3.07, 7.96, 3.82], [10.11, 10.14, 7.32], [4.51, 4.86, 3.07]], "Zr": [[7.03, 7.98, 6.73], [9.92, 8.28, 8.25], [9.67, 5.31, 5.4], [5.27, 1.44, 6.44], [6.17, 8.91, 1.78], [7.39, 7.28, 10.05], [6.08, 0.54, 2.93], [11.42, 4.59, 2.93], [2.18, 9.52, 8.49], [10.52, 2.96, 9.0], [8.17, 2.54, 4.2], [10.88, 11.26, 9.03], [8.75, 7.01, 1.17], [0.38, 5.22, 7.59], [3.75, 7.8, 11.43], [4.54, 3.24, 9.17], [2.96, 9.82, 2.38], [7.36, 1.6, 9.79], [3.22, 6.35, 2.53], [0.26, 1.04, 0.56], [3.82, 0.33, 0.06], [10.93, 2.6, 5.87], [2.08, 1.34, 8.88]]}}, "density": {"method": "The volume that VASP's r²SCAN+rVV10 gave after the learned potential's quench.", "known_error": "It was 4% from the measured density (root mean square) in 45 oxide glasses and dense films.", "g_per_cm3": 5.71}, "thermal_conductivity": {"method": "Calculated by the harmonic theory of Allen and Feldman, in r²SCAN+rVV10 without spin, by our plane-wave PAW DFT code. That relaxed the cell's atoms again at its volume, to 0.003 eV/Å, and found its force constants by perturbation theory, at 500 eV and Γ. They were interpolated to 4×4×4 wavevectors, with the long-ranged forces of the Born charges. A mode's diffusivity sums its couplings to the others by the heat flux, and we gave that sum's delta function a Gaussian's standard deviation of 0.98 meV, which is four spacings of the lower half of the modes. The modes have Bose–Einstein statistics, and the structure is frozen at every temperature. Anharmonicity, the long free paths of sound waves, any electrons' heat and a film's interfaces are left out.", "known_error": "It usually reads low, and it failed its check on films. For about 55 bulk oxide glasses at room temperature, it gave a median 0.8 of the measured value, and 0.65 to 1.1 for eight in ten. About a quarter of those were measured as diffusivities, which we multiplied by our own heat capacities. For 19 oxide and nitride films the median was 0.8 too, but that range was 0.5 to 1.6, and it predicted the changes between one laboratory's films no better than assuming none. In–Zn and In–Ga–Zn oxides read 0.45 to 0.75, and no oxide of Hf or Zr could be checked. Other temperatures are nearly unchecked, and the cold values can be much lower still, as Si₃N₄'s was at 100 K.", "at_300_k_w_per_m_k": 0.763, "along_x_y_and_z_at_300_k_w_per_m_k": [0.83, 0.729, 0.73], "by_temperature_w_per_m_k": {"100 K": 0.394, "150 K": 0.541, "200 K": 0.644, "250 K": 0.714, "300 K": 0.763, "400 K": 0.821, "500 K": 0.852, "600 K": 0.871}}, "dielectric_response": {"method": "Perturbation theory in r²SCAN+rVV10 by our DFT code, on a shifted 2×2×2 mesh, with the ions' part from the harmonic modes at Γ. One soft mode can dominate that part in a cell.", "known_error": "These weren't themselves checked against measurements. In 356 oxide cells both constants were a median 2% above those of a method in VASP, whose static constant erred by about 25% against measured oxides. That one was 1.6 to 1.8 times too high for five of nine films with much La or Zr, and only 0.4 to 0.6 of the four highest measured constants, those of Nb₂O₅, SrTa₂O₆, LaLuO₃ and a bismuth borate.", "electronic_dielectric_constant": 5.25, "static_dielectric_constant": 27.2, "mean_born_charges_e": {"La": 4.2, "N": -3.32, "O": -2.69, "Zr": 4.71}}, "run_times": ["r²SCAN+rVV10 relaxation, perturbation theory with a field and Allen–Feldman sums in our DFT code (100 atoms): 607 s on 16 vCPUs (AMD EPYC)."]}